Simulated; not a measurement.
{"material": "amorphous Ti₀.₇Hf₀.₃O₂ on InGaAs₂", "family": "amorphous insulators on silicon, germanium and other cubic channels", "design": {"channel": "InGaAs2", "host": "Ti", "guest": "Hf", "share": 0.3, "nitrogen": 0}, "what": "one periodic stack of amorphous Ti₀.₇Hf₀.₃O₂ and InGaAs₂(001), with two interfaces", "formula": "Ga24Hf14In24Ti33As40O106", "method": "A stack is periodic, with two abrupt interfaces on InGaAs₂(001), and has no native oxide, interlayer, hydrogen or fixed charge. Both of the channel's faces end in Ga and In. The insulator has just enough extra anions to take the electrons of the faces' cut bonds. The channel is an unstrained, ordered cell of eight atoms, and not a random alloy. The insulator was melted and quenched between the faces by the learned potential PET-MAD, with every mass set to 25 u, under restraints that keep the channel whole, its back bonds free of anions, the anions apart and the film unpolarised. Then r²SCAN relaxed it for up to about eight steps at one k-point, with the channel's inner planes held, and lined up the two sides by the potentials at their atoms. The insulator's edges are medians over 6 cells of the glass alone, which PET-MAD quenched and r²SCAN relaxed. They are from PBE0 with 1/ε∞ of exact exchange, in one snapshot of PET-MAD's zero-point and 300 K vibrations. The channel's edges are HSE06's at r²SCAN's lattice, with the valence edge raised as spin–orbit coupling raises r²SCAN's. The code is our DFT code, but for the channel's lattice and spin–orbit shift and the glass's ε∞, which are VASP's.", "check_against_measurements": {"summary": "This method failed its check, against internal photoemission from one group on 12 channels and photoemission from seven groups on silicon. Between channels, a change in the insulator's conduction edge over the channel's valence edge was 0.68 eV off (root mean square), where 0.5 was allowed and predicting no change gives 0.70. A change of insulator was 0.69 eV off for electrons, against 0.64, and 0.87 for holes, against 0.92. Without silica, both were about twice as far off as predicting no change. Against internal photoemission, the conduction edges of insulators other than silica lay 0.5 eV too low on silicon, on average, and 0.5 eV too high on germanium. Barriers for holes were 0.7 eV too high on average, and Al₂O₃'s and HfO₂'s on silicon 0.9 to 2.3 eV too high. Nine of the alloy channels weren't compared, SiGe among them. The channel's gap, which the barrier for electrons subtracts, is unchecked, as are the density, the permittivity and the bonds.", "properties": {}}, "caveats": ["The potential feels no long-range field, and it sets where the ions near the interface end up, and so the interface's dipole. Melting eight pairs again in r²SCAN moved their mean barriers by up to 0.7 eV, and the standard errors leave that out.", "A stack has a gap if r²SCAN gives it over 0.3 eV at its one k-point. The others are averaged in, and the mean is unsound if they are the majority.", "By our own rule, a cell is partly crystallised if its cations' strongest Bragg peak is over half a perfect crystal's. Glassy ones have 0.15 to 0.4 of it, and some lie between.", "The hybrid's gaps of these glasses can miss those of real films by about 2 eV either way. Silica's is 9.9 eV against a measured 8.9 (Afanas'ev and Stesmans, 2000)."], "this_stack": {"electron_barrier_ev": 1.346, "hole_barrier_ev": 3.052, "r2scan_gap_at_one_k_point_ev": 1.143}, "mean_of_all_stacks": {"electron_barrier_ev": 1.657, "hole_barrier_ev": 2.739, "percent_with_a_gap": 100.0}, "partly_crystallised": false, "strongest_bragg_peak_of_the_cations": 0.234, "mean_atom_of_the_channel_faces": {"bonds_to_insulator_anions": 2.0, "bonds_to_insulator_cations": 0.062, "bonds_along_the_face": 0.0, "share_with_under_four_bonds": 0.125}, "largest_force_left_ev_angstrom": 0.054, "quench_ps": 14.4, "structure_from_learned_potential": {"lattice_angstrom": [[11.782, 0.0, 0.0], [0.0, 11.782, 0.0], [0.0, 0.0, 32.991]], "sites_fractional": [["Ga", 0.037, 0.0218, 0.4449], ["In", 0.2415, 0.264, 0.4551], ["Ga", 0.9845, 0.4942, 0.4331], ["In", 0.2731, 0.7602, 0.4351], ["Ga", 0.47, 0.9681, 0.4514], ["In", 0.7663, 0.289, 0.4421], ["Ga", 0.5159, 0.4133, 0.4741], ["In", 0.7324, 0.7656, 0.4536], ["As", 0.1233, 0.3753, 0.3986], ["As", 0.3813, 0.1284, 0.4089], ["As", 0.114, 0.8759, 0.3997], ["As", 0.4024, 0.6119, 0.404], ["As", 0.5986, 0.3811, 0.4028], ["As", 0.8866, 0.1265, 0.406], ["As", 0.6011, 0.8703, 0.4025], ["As", 0.8693, 0.6416, 0.403], ["Ga", 0.0009, 0.2476, 0.3576], ["In", 0.2555, 0.0072, 0.3584], ["Ga", 0.9961, 0.7504, 0.3566], ["In", 0.2586, 0.5087, 0.3571], ["Ga", 0.4964, 0.2433, 0.3594], ["In", 0.7467, 0.9982, 0.3602], ["Ga", 0.4946, 0.7435, 0.357], ["In", 0.7452, 0.5036, 0.3581], ["As", 0.1151, 0.125, 0.3125], ["As", 0.385, 0.375, 0.3125], ["As", 0.1151, 0.625, 0.3125], ["As", 0.385, 0.875, 0.3125], ["As", 0.6151, 0.125, 0.3125], ["As", 0.885, 0.375, 0.3125], ["As", 0.6151, 0.625, 0.3125], ["As", 0.885, 0.875, 0.3125], ["Ga", 0.0, 0.0, 0.2678], ["In", 0.25, 0.25, 0.2678], ["Ga", 0.0, 0.5, 0.2678], ["In", 0.25, 0.75, 0.2678], ["Ga", 0.5, 0.0, 0.2678], ["In", 0.75, 0.25, 0.2678], ["Ga", 0.5, 0.5, 0.2678], ["In", 0.75, 0.75, 0.2678], ["As", 0.1151, 0.375, 0.2232], ["As", 0.385, 0.125, 0.2232], ["As", 0.1151, 0.875, 0.2232], ["As", 0.385, 0.625, 0.2232], ["As", 0.6151, 0.375, 0.2232], ["As", 0.885, 0.125, 0.2232], ["As", 0.6151, 0.875, 0.2232], ["As", 0.885, 0.625, 0.2232], ["Ga", 0.0, 0.25, 0.1786], ["In", 0.25, 0.0, 0.1786], ["Ga", 0.0, 0.75, 0.1786], ["In", 0.25, 0.5, 0.1786], ["Ga", 0.5, 0.25, 0.1786], ["In", 0.75, 0.0, 0.1786], ["Ga", 0.5, 0.75, 0.1786], ["In", 0.75, 0.5, 0.1786], ["As", 0.1151, 0.125, 0.1339], ["As", 0.385, 0.375, 0.1339], ["As", 0.1151, 0.625, 0.1339], ["As", 0.385, 0.875, 0.1339], ["As", 0.6151, 0.125, 0.1339], ["As", 0.885, 0.375, 0.1339], ["As", 0.6151, 0.625, 0.1339], ["As", 0.885, 0.875, 0.1339], ["Ga", 0.996, 0.004, 0.0901], ["In", 0.2502, 0.2507, 0.0894], ["Ga", 0.9953, 0.5058, 0.0913], ["In", 0.2528, 0.7511, 0.0897], ["Ga", 0.4956, 0.0034, 0.0877], ["In", 0.7502, 0.2474, 0.0872], ["Ga", 0.502, 0.5007, 0.0895], ["In", 0.7451, 0.7554, 0.0879], ["As", 0.11, 0.3797, 0.0489], ["As", 0.3717, 0.1234, 0.0421], ["As", 0.1086, 0.8726, 0.0492], ["As", 0.3942, 0.6311, 0.0433], ["As", 0.5997, 0.3699, 0.0437], ["As", 0.8971, 0.1313, 0.0432], ["As", 0.6201, 0.8893, 0.0421], ["As", 0.8853, 0.6306, 0.0442], ["Ga", 0.9902, 0.2834, 0.998], ["In", 0.2196, 0.0003, 0.0001], ["Ga", 0.0271, 0.7333, 0.0009], ["In", 0.2208, 0.5325, 0.0116], ["Ga", 0.5095, 0.2198, 0.9976], ["In", 0.7476, 0.0312, 0.9969], ["Ga", 0.4794, 0.7864, 0.0016], ["In", 0.7754, 0.4631, 0.0128], ["O", 0.826, 0.5745, 0.6874], ["O", 0.19, 0.6952, 0.8518], ["O", 0.8703, 0.3614, 0.9798], ["O", 0.5095, 0.2452, 0.8607], ["O", 0.3533, 0.1418, 0.7105], ["Ti", 0.5833, 0.0521, 0.5435], ["O", 0.7091, 0.3427, 0.8083], ["O", 0.7385, 0.1983, 0.6783], ["O", 0.6685, 0.0334, 0.5981], ["O", 0.7795, 0.2531, 0.5995], ["O", 0.8781, 0.5264, 0.6154], ["O", 0.1785, 0.0854, 0.6746], ["O", 0.5882, 0.8783, 0.6541], ["O", 0.5307, 0.1942, 0.5404], ["O", 0.441, 0.2616, 0.9503], ["O", 0.7994, 0.5727, 0.7701], ["O", 0.5636, 0.968, 0.8145], ["O", 0.423, 0.9153, 0.7273], ["O", 0.6197, 0.573, 0.5975], ["Ti", 0.2875, 0.968, 0.6967], ["O", 0.273, 0.1772, 0.5466], ["Ti", 0.7136, 0.9458, 0.8017], ["O", 0.3821, 0.1909, 0.6109], ["O", 0.9367, 0.7446, 0.5118], ["O", 0.1104, 0.0308, 0.9505], ["O", 0.3571, 0.0491, 0.7974], ["Ti", 0.711, 0.624, 0.724], ["Hf", 0.2812, 0.8297, 0.5323], ["Ti", 0.5412, 0.4445, 0.6269], ["Hf", 0.5157, 0.7854, 0.6974], ["O", 0.8418, 0.0961, 0.7315], ["O", 0.6169, 0.8094, 0.582], ["O", 0.3611, 0.8966, 0.9837], ["O", 0.2814, 0.4156, 0.5693], ["O", 0.1513, 0.1109, 0.4664], ["Ti", 0.8162, 0.4085, 0.7767], ["Ti", 0.3005, 0.057, 0.5881], ["Ti", 0.4964, 0.5143, 0.7544], ["O", 0.8438, 0.9359, 0.5741], ["O", 0.8052, 0.7496, 0.6314], ["Hf", 0.8822, 0.743, 0.7777], ["O", 0.2289, 0.3356, 0.6981], ["O", 0.9925, 0.7602, 0.7288], ["O", 0.375, 0.4872, 0.726], ["O", 0.9963, 0.8729, 0.8773], ["O", 0.8087, 0.0285, 0.8351], ["O", 0.2845, 0.1562, 0.898], ["O", 0.1421, 0.0731, 0.5973], ["O", 0.0301, 0.1929, 0.7196], ["O", 0.3639, 0.8704, 0.4752], ["O", 0.4807, 0.032, 0.9142], ["Ti", 0.4349, 0.1782, 0.9048], ["Ti", 0.1333, 0.6827, 0.7185], ["O", 0.2069, 0.8456, 0.6829], ["O", 0.6285, 0.6496, 0.6743], ["Ti", 0.9616, 0.0091, 0.8389], ["O", 0.1052, 0.2889, 0.5071], ["O", 0.0274, 0.1076, 0.8], ["O", 0.2, 0.228, 0.7768], ["O", 0.8442, 0.0054, 0.9463], ["O", 0.79, 0.9452, 0.666], ["O", 0.5419, 0.3651, 0.581], ["O", 0.4229, 0.7492, 0.5562], ["O", 0.5058, 0.525, 0.5121], ["O", 0.564, 0.0858, 0.6846], ["O", 0.6249, 0.4541, 0.73], ["Ti", 0.1651, 0.4882, 0.5912], ["Hf", 0.4106, 0.8871, 0.9266], ["O", 0.7756, 0.7635, 0.7253], ["Ti", 0.4427, 0.1553, 0.6647], ["O", 0.2013, 0.7216, 0.4922], ["O", 0.2839, 0.8752, 0.5981], ["O", 0.4005, 0.4827, 0.6421], ["O", 0.5097, 0.7667, 0.9475], ["O", 0.0124, 0.9824, 0.5005], ["O", 0.4879, 0.4292, 0.8001], ["O", 0.8991, 0.3893, 0.4647], ["O", 0.9318, 0.3505, 0.6595], ["Ti", 0.0968, 0.3224, 0.8097], ["O", 0.7365, 0.135, 0.5356], ["Ti", 0.9747, 0.95, 0.9313], ["Hf", 0.1669, 0.766, 0.6237], ["Hf", 0.6818, 0.2944, 0.5477], ["O", 0.7486, 0.8026, 0.8099], ["O", 0.9796, 0.8247, 0.9609], ["Hf", 0.9865, 0.5156, 0.6714], ["O", 0.6576, 0.9747, 0.7464], ["O", 0.2055, 0.6875, 0.7664], ["O", 0.2592, 0.8655, 0.9028], ["Ti", 0.1502, 0.8368, 0.867], ["Ti", 0.5602, 0.2948, 0.8125], ["O", 0.1249, 0.7738, 0.5603], ["O", 0.4496, 0.9931, 0.57], ["Ti", 0.0701, 0.6741, 0.5192], ["O", 0.6925, 0.4336, 0.6499], ["Ti", 0.2846, 0.4829, 0.6792], ["O", 0.5513, 0.6656, 0.7459], ["O", 0.9295, 0.9182, 0.782], ["O", 0.3854, 0.3287, 0.4907], ["O", 0.2275, 0.6228, 0.6016], ["Ti", 0.7159, 0.8913, 0.6131], ["O", 0.6742, 0.6987, 0.5056], ["O", 0.0584, 0.549, 0.5538], ["O", 0.1379, 0.4623, 0.6461], ["O", 0.0277, 0.8833, 0.6297], ["O", 0.8324, 0.395, 0.5459], ["O", 0.5277, 0.3074, 0.6678], ["Ti", 0.0566, 0.0353, 0.6439], ["Hf", 0.1224, 0.1779, 0.9104], ["O", 0.034, 0.6826, 0.6579], ["O", 0.9303, 0.1252, 0.6409], ["Ti", 0.4927, 0.0315, 0.7712], ["Hf", 0.3862, 0.2955, 0.5534], ["Ti", 0.669, 0.338, 0.6912], ["O", 0.6541, 0.3395, 0.4909], ["O", 0.6342, 0.149, 0.9828], ["Hf", 0.9935, 0.4096, 0.5182], ["O", 0.0492, 0.5429, 0.4814], ["O", 0.1622, 0.4608, 0.8111], ["Hf", 0.9204, 0.8187, 0.676], ["Hf", 0.5639, 0.6526, 0.5438], ["O", 0.0289, 0.3606, 0.5814], ["O", 0.9934, 0.6588, 0.8102], ["O", 0.3754, 0.0024, 0.648], ["O", 0.1548, 0.9541, 0.8313], ["O", 0.1329, 0.6422, 0.9793], ["Ti", 0.899, 0.2237, 0.6907], ["Ti", 0.1385, 0.6136, 0.8092], ["O", 0.9959, 0.9651, 0.698], ["O", 0.0624, 0.5434, 0.7238], ["Ti", 0.8966, 0.893, 0.5208], ["O", 0.8143, 0.3378, 0.7266], ["O", 0.1065, 0.2762, 0.8598], ["O", 0.9556, 0.1398, 0.5552], ["Ti", 0.7109, 0.0439, 0.6988], ["O", 0.7977, 0.9095, 0.4831], ["Hf", 0.1131, 0.1174, 0.5285], ["Ti", 0.1991, 0.204, 0.7177], ["Ti", 0.7446, 0.6069, 0.6357], ["O", 0.4108, 0.7519, 0.6555], ["O", 0.1776, 0.0146, 0.7459], ["Ti", 0.2055, 0.0678, 0.7952], ["Ti", 0.9797, 0.0364, 0.7472], ["Hf", 0.4593, 0.8537, 0.6092], ["O", 0.2322, 0.9868, 0.5352], ["O", 0.9491, 0.3659, 0.7965], ["O", 0.5636, 0.9959, 0.4948], ["O", 0.2445, 0.6294, 0.6839], ["O", 0.0924, 0.2682, 0.9577], ["O", 0.9931, 0.0849, 0.886], ["Ti", 0.8326, 0.1052, 0.582], ["O", 0.5422, 0.1804, 0.7747], ["Ti", 0.8893, 0.3737, 0.6007]]}, "structure_after_r2scan": {"lattice_angstrom": [[11.782, 0.0, 0.0], [0.0, 11.782, 0.0], [0.0, 0.0, 32.991]], "sites_fractional": [["Ga", 0.0419, 0.0112, 0.4436], ["In", 0.2438, 0.2537, 0.4534], ["Ga", 0.9885, 0.4864, 0.4316], ["In", 0.2758, 0.7538, 0.4332], ["Ga", 0.4744, 0.9582, 0.45], ["In", 0.7731, 0.2785, 0.4411], ["Ga", 0.5247, 0.3956, 0.4727], ["In", 0.7362, 0.7558, 0.4516], ["As", 0.1268, 0.3687, 0.3975], ["As", 0.3861, 0.1224, 0.4085], ["As", 0.1169, 0.8682, 0.3982], ["As", 0.4078, 0.6075, 0.4035], ["As", 0.6053, 0.3718, 0.4021], ["As", 0.8922, 0.1197, 0.4055], ["As", 0.6046, 0.8636, 0.4013], ["As", 0.8747, 0.6361, 0.4025], ["Ga", 0.0008, 0.2457, 0.357], ["In", 0.2555, 0.0059, 0.3582], ["Ga", 0.9958, 0.7476, 0.3554], ["In", 0.2592, 0.5082, 0.3572], ["Ga", 0.4952, 0.2409, 0.3585], ["In", 0.7468, 0.9968, 0.3601], ["Ga", 0.4931, 0.7413, 0.356], ["In", 0.7452, 0.5025, 0.358], ["As", 0.1151, 0.125, 0.3125], ["As", 0.385, 0.375, 0.3125], ["As", 0.1151, 0.625, 0.3125], ["As", 0.385, 0.875, 0.3125], ["As", 0.6151, 0.125, 0.3125], ["As", 0.885, 0.375, 0.3125], ["As", 0.6151, 0.625, 0.3125], ["As", 0.885, 0.875, 0.3125], ["Ga", 0.0, 0.0, 0.2678], ["In", 0.25, 0.25, 0.2678], ["Ga", 0.0, 0.5, 0.2678], ["In", 0.25, 0.75, 0.2678], ["Ga", 0.5, 0.0, 0.2678], ["In", 0.75, 0.25, 0.2678], ["Ga", 0.5, 0.5, 0.2678], ["In", 0.75, 0.75, 0.2678], ["As", 0.1151, 0.375, 0.2232], ["As", 0.385, 0.125, 0.2232], ["As", 0.1151, 0.875, 0.2232], ["As", 0.385, 0.625, 0.2232], ["As", 0.6151, 0.375, 0.2232], ["As", 0.885, 0.125, 0.2232], ["As", 0.6151, 0.875, 0.2232], ["As", 0.885, 0.625, 0.2232], ["Ga", 0.0, 0.25, 0.1786], ["In", 0.25, 0.0, 0.1786], ["Ga", 0.0, 0.75, 0.1786], ["In", 0.25, 0.5, 0.1786], ["Ga", 0.5, 0.25, 0.1786], ["In", 0.75, 0.0, 0.1786], ["Ga", 0.5, 0.75, 0.1786], ["In", 0.75, 0.5, 0.1786], ["As", 0.1151, 0.125, 0.1339], ["As", 0.385, 0.375, 0.1339], ["As", 0.1151, 0.625, 0.1339], ["As", 0.385, 0.875, 0.1339], ["As", 0.6151, 0.125, 0.1339], ["As", 0.885, 0.375, 0.1339], ["As", 0.6151, 0.625, 0.1339], ["As", 0.885, 0.875, 0.1339], ["Ga", 0.9971, 0.003, 0.09], ["In", 0.2527, 0.2483, 0.0891], ["Ga", 0.9973, 0.5031, 0.0907], ["In", 0.2542, 0.749, 0.0898], ["Ga", 0.4978, 0.0018, 0.0874], ["In", 0.7519, 0.2463, 0.0872], ["Ga", 0.5035, 0.4991, 0.0895], ["In", 0.7473, 0.7536, 0.0878], ["As", 0.1129, 0.3774, 0.0477], ["As", 0.3755, 0.1216, 0.041], ["As", 0.1076, 0.8688, 0.0491], ["As", 0.3965, 0.6292, 0.0432], ["As", 0.6022, 0.3689, 0.043], ["As", 0.9001, 0.1311, 0.0425], ["As", 0.6245, 0.8893, 0.0415], ["As", 0.8854, 0.6254, 0.0438], ["Ga", 0.9934, 0.2821, 0.9966], ["In", 0.2244, 0.9937, 0.001], ["Ga", 0.0277, 0.7268, 0.0017], ["In", 0.2249, 0.5303, 0.0104], ["Ga", 0.5168, 0.2184, 0.9967], ["In", 0.7524, 0.0304, 0.9952], ["Ga", 0.4846, 0.7822, 0.0026], ["In", 0.7769, 0.4593, 0.0098], ["O", 0.8368, 0.5539, 0.6854], ["O", 0.1996, 0.6766, 0.8527], ["O", 0.8765, 0.3612, 0.977], ["O", 0.5195, 0.2296, 0.8592], ["O", 0.3639, 0.125, 0.7093], ["Ti", 0.5931, 0.0328, 0.5425], ["O", 0.7203, 0.3225, 0.8064], ["O", 0.7486, 0.1788, 0.677], ["O", 0.6788, 0.0137, 0.5973], ["O", 0.7892, 0.2334, 0.5983], ["O", 0.8885, 0.5059, 0.6134], ["O", 0.1902, 0.068, 0.6742], ["O", 0.599, 0.8585, 0.653], ["O", 0.5402, 0.1751, 0.5402], ["O", 0.4476, 0.2559, 0.9486], ["O", 0.8109, 0.5509, 0.768], ["O", 0.5757, 0.9465, 0.8132], ["O", 0.4346, 0.8967, 0.7261], ["O", 0.6322, 0.554, 0.5956], ["Ti", 0.2982, 0.9491, 0.6961], ["O", 0.2808, 0.1609, 0.5459], ["Ti", 0.7257, 0.9233, 0.8003], ["O", 0.3909, 0.1725, 0.6098], ["O", 0.9453, 0.7298, 0.5095], ["O", 0.1172, 0.0162, 0.9491], ["O", 0.3668, 0.028, 0.7964], ["Ti", 0.7222, 0.6037, 0.7221], ["Hf", 0.2905, 0.8136, 0.5308], ["Ti", 0.551, 0.4258, 0.6254], ["Hf", 0.5283, 0.766, 0.6965], ["O", 0.8512, 0.0757, 0.7297], ["O", 0.6268, 0.7893, 0.5811], ["O", 0.3659, 0.892, 0.9837], ["O", 0.2928, 0.3988, 0.5672], ["O", 0.1587, 0.0972, 0.465], ["Ti", 0.8281, 0.388, 0.7755], ["Ti", 0.3091, 0.0392, 0.5871], ["Ti", 0.5067, 0.4947, 0.7527], ["O", 0.8528, 0.9169, 0.5728], ["O", 0.8159, 0.7295, 0.6297], ["Hf", 0.8927, 0.7208, 0.7763], ["O", 0.2386, 0.3178, 0.6968], ["O", 0.0032, 0.738, 0.7276], ["O", 0.3861, 0.4719, 0.7235], ["O", 0.0058, 0.8566, 0.8777], ["O", 0.8199, 0.0036, 0.8341], ["O", 0.2927, 0.1414, 0.8979], ["O", 0.1527, 0.0533, 0.5976], ["O", 0.0404, 0.1722, 0.7182], ["O", 0.3685, 0.8603, 0.4737], ["O", 0.4926, 0.025, 0.9155], ["Ti", 0.4434, 0.1681, 0.9047], ["Ti", 0.1417, 0.6577, 0.7184], ["O", 0.2172, 0.8302, 0.6804], ["O", 0.6396, 0.6295, 0.6727], ["Ti", 0.9736, 0.9872, 0.8386], ["O", 0.113, 0.2744, 0.5055], ["O", 0.038, 0.0837, 0.798], ["O", 0.2094, 0.2072, 0.7758], ["O", 0.8505, 0.0023, 0.9445], ["O", 0.8012, 0.9255, 0.6646], ["O", 0.5511, 0.3477, 0.5794], ["O", 0.4321, 0.7317, 0.5543], ["O", 0.5161, 0.5044, 0.5119], ["O", 0.5742, 0.067, 0.6826], ["O", 0.6338, 0.4349, 0.7275], ["Ti", 0.1762, 0.4707, 0.589], ["Hf", 0.4194, 0.881, 0.9276], ["O", 0.787, 0.743, 0.7235], ["Ti", 0.4507, 0.1351, 0.6629], ["O", 0.2088, 0.7082, 0.4904], ["O", 0.2944, 0.856, 0.5967], ["O", 0.4093, 0.4639, 0.6401], ["O", 0.5178, 0.7621, 0.9484], ["O", 0.0201, 0.9679, 0.4987], ["O", 0.4972, 0.4066, 0.7975], ["O", 0.9051, 0.3802, 0.4632], ["O", 0.9431, 0.3299, 0.6577], ["Ti", 0.1106, 0.3056, 0.8086], ["O", 0.7459, 0.1157, 0.5348], ["Ti", 0.9792, 0.9389, 0.9314], ["Hf", 0.1764, 0.748, 0.6224], ["Hf", 0.691, 0.2745, 0.5467], ["O", 0.7577, 0.779, 0.8077], ["O", 0.9758, 0.8159, 0.9613], ["Hf", 0.9964, 0.495, 0.6691], ["O", 0.6681, 0.9533, 0.745], ["O", 0.215, 0.6646, 0.7662], ["O", 0.2712, 0.8539, 0.9009], ["Ti", 0.1597, 0.8188, 0.8675], ["Ti", 0.5709, 0.2746, 0.8111], ["O", 0.135, 0.7557, 0.5592], ["O", 0.4595, 0.9741, 0.5695], ["Ti", 0.079, 0.659, 0.5175], ["O", 0.7021, 0.4137, 0.6481], ["Ti", 0.2931, 0.465, 0.6771], ["O", 0.5638, 0.6449, 0.7446], ["O", 0.9359, 0.8961, 0.7796], ["O", 0.3936, 0.3118, 0.4893], ["O", 0.238, 0.6048, 0.6003], ["Ti", 0.7264, 0.8711, 0.6118], ["O", 0.677, 0.6845, 0.5029], ["O", 0.0691, 0.5324, 0.5519], ["O", 0.1481, 0.4431, 0.6439], ["O", 0.0361, 0.8643, 0.6284], ["O", 0.8419, 0.3752, 0.5445], ["O", 0.5374, 0.2882, 0.666], ["Ti", 0.0675, 0.0154, 0.644], ["Hf", 0.1302, 0.1627, 0.9104], ["O", 0.0433, 0.6626, 0.6563], ["O", 0.941, 0.1047, 0.6404], ["Ti", 0.504, 0.0105, 0.7706], ["Hf", 0.3961, 0.278, 0.551], ["Ti", 0.6774, 0.3178, 0.6895], ["O", 0.662, 0.3199, 0.4902], ["O", 0.643, 0.152, 0.9808], ["Hf", 0.0018, 0.3958, 0.5163], ["O", 0.0572, 0.5298, 0.4798], ["O", 0.1769, 0.4435, 0.8105], ["Hf", 0.9311, 0.7981, 0.6747], ["Hf", 0.5723, 0.6347, 0.5421], ["O", 0.0397, 0.3436, 0.5794], ["O", 0.0032, 0.6378, 0.8096], ["O", 0.3844, 0.9841, 0.647], ["O", 0.1601, 0.9281, 0.8283], ["O", 0.1368, 0.6421, 0.9788], ["Ti", 0.9089, 0.205, 0.6899], ["Ti", 0.149, 0.5956, 0.81], ["O", 0.0071, 0.9432, 0.6975], ["O", 0.0728, 0.5191, 0.7219], ["Ti", 0.9055, 0.8774, 0.5192], ["O", 0.8256, 0.3195, 0.7251], ["O", 0.1166, 0.258, 0.8581], ["O", 0.9658, 0.121, 0.5547], ["Ti", 0.7194, 0.0231, 0.6972], ["O", 0.8043, 0.8959, 0.4823], ["Hf", 0.1225, 0.1017, 0.5269], ["Ti", 0.21, 0.186, 0.7169], ["Ti", 0.7555, 0.5867, 0.6335], ["O", 0.422, 0.7335, 0.6551], ["O", 0.1916, 0.9932, 0.7446], ["Ti", 0.2152, 0.0455, 0.7942], ["Ti", 0.9875, 0.0161, 0.7463], ["Hf", 0.469, 0.8339, 0.608], ["O", 0.2403, 0.9705, 0.5345], ["O", 0.963, 0.3468, 0.7942], ["O", 0.5696, 0.9817, 0.4935], ["O", 0.2517, 0.612, 0.682], ["O", 0.0945, 0.2553, 0.9562], ["O", 0.0042, 0.0701, 0.8833], ["Ti", 0.8424, 0.0853, 0.5813], ["O", 0.5527, 0.159, 0.7734], ["Ti", 0.9004, 0.3525, 0.5988]]}, "definitions": "The barrier for holes is the channel's valence edge less the insulator's, and that for electrons is the insulator's conduction edge less the channel's. By our own rule, the glass's valence edge passes over one filled level for every 20 anions, which in oxides usually puts it 0.2 to 0.7 eV under the highest, and with nitrogen can put it further. Its conduction edge passes over up to as many empty levels that are spread over fewer than ten atoms.", "run_times": ["r²SCAN and HSE06 on the channel's crystal in our DFT code (8 atoms): 279 s on 16 vCPUs (AMD EPYC).", "melt, quench and vibrations of the glass with PET-MAD, 6 runs (102 atoms): 1,561 to 2,541 s each on 4 vCPUs (AMD EPYC).", "r²SCAN relaxation of the glass in our DFT code, 6 runs (102 atoms): 176 to 588 s each on 16 vCPUs (AMD EPYC).", "levels of the glass in our DFT code, once with HSE06 and twice with dielectric-dependent PBE0, 6 runs (102 atoms): 340 to 670 s each on 16 vCPUs (AMD EPYC).", "melt and quench of the insulator on the channel with PET-MAD, 10 runs (241 atoms): 1,043 to 1,632 s each on 16 vCPUs (AMD EPYC).", "r²SCAN relaxation of the stack in our DFT code, 10 runs (241 atoms): 284 to 987 s each on 16 vCPUs (AMD EPYC, Intel Xeon)."]}